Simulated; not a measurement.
{"formula": "NaSi", "space_group": "C2/c", "property": "doping limits", "method": {"name": "r²SCAN supercells of the charged native defects, at one k-point, corrected for their size, and set against HSE06's band edges", "program": "VASP 6.6.1, with our DFT code for the band edges and the permittivity, and pydefect 0.10.1 for the correction", "known_error": "Where two crystals' limits differed by 0.75 eV or more, the one with the lower value had reached the higher measured carrier density in 26 of 26 p-type pairs, mostly against three oxides, and 36 of 47 n-type ones, and in wide gaps the limits can be too hopeful by 0.7 eV or more."}, "notes": ["The limits are from vacancies of Na and Si; the vacancy of a whole Si₄ group; interstitial Na and Si; the antisites Na on Si and Si on Na. Net charges are in brackets, with any spin. The elements' usual charges are no guide here, so each is taken with its electrons paired at growing charges of both signs, up to one that is too great for it, and beyond 4 only as far as its ions' full charges lead. One that involves only Na keeps its usual charge, though. Unpaired electrons are tried where one of those states has a level for them. A listed state needn't be the defect's stable one anywhere in the gap, and at a high charge may include carriers that the host traps beside it. A defect that rebuilds its bonds in a way that wasn't calculated may cost less, which would make a limit too hopeful. No group was calculated as an interstitial. The supercell has 48 atoms, and its images lie 11.1 Å apart. There, at one mean-value k-point, away from Γ, VASP relaxed 113 defect structures with PBEsol, and then, with r²SCAN, each defect's best at each charge that it held. A relaxation stops, often at its first step in the second functional, once it is predicted to gain under 4 meV more in the first or 8 meV in the second, and that gain is counted. One that runs out of steps may have up to 50 meV left. The size correction (after Kumagai and Oba) uses a static permittivity of 12.3 to 16.2 by axis.", "A limit is the Fermi level at which the first of these native defects costs nothing, and says nothing of whether a dopant dissolves or is shallow.", "The remaining notes are on the crystal's structure and ground state.", "The gap in r²SCAN is typically 20 to 30% too narrow, by our tests."], "structure": {"cell": {"a": 12.096, "b": 6.43, "c": 11.062, "beta": 118.26}, "sites": [["Na", "8f", 0.1348, 0.0907, 0.4563], ["Na", "8f", 0.1455, 0.3358, 0.1439], ["Si", "8f", 0.0644, 0.1973, 0.6912], ["Si", "8f", 0.0951, 0.4557, 0.8583]], "relaxed_in": "r²SCAN", "starting_structure": "a measured one from the Crystallography Open Database"}, "values": {"host_band_gap_eV": 1.68, "p_type_limit_above_valence_band_eV": null, "n_type_limit_below_conduction_band_eV": -0.21, "growth_for_these_limits": "the best for each doping"}, "ground_state": {"method": "r²SCAN", "program": "our DFT code", "energy_above_hull_meV_per_atom": 0, "magnetic_order": "none"}, "notes_on_the_results": {"notes": ["Aligned by the mean electrostatic potential, HSE06's valence-band top lies 0.19 eV below r²SCAN's, and its conduction-band bottom 0.01 eV below r²SCAN's, whose gap is 1.50 eV with the supercell's settings. The chemical potentials are bounded by the crystal's competing phases, calculated in our DFT code with r²SCAN at 0 K. Any lower form of its own formula is ignored.", "p-type limit: not settled, since the whole cell rearranged around one form of interstitial Na (+), one form of interstitial Si (4+) and Na on Si (3+), which might pin first. The structures that did settle put it at 0.14 eV or more, counted from the valence-band top into the gap. With the Fermi level at that value, the Si₄ vacancy (3+, spin 1/2) costs nothing. This is with chemical potentials, counted from the elements at 0 K, of −0.14 eV for Na and 0.00 eV for Si, in equilibrium with elemental Si.", "In that growth, with the Fermi level at the valence-band top, the formation energies, in the order in which the donors would pin it, are −0.43 eV for the Si₄ vacancy (3+, spin 1/2), −0.26 eV for the Si₄ vacancy (4+), −0.09 eV for the Si₄ vacancy (2+), 0.10 eV for interstitial Na (+), 0.31 eV for Na on Si (2+, spin 1/2), 0.48 eV for the Si vacancy (2+), 0.73 eV for interstitial Si (3+, spin 1/2), 1.22 eV for interstitial Si (4+), 0.80 eV for interstitial Si (2+, spin 1), 1.59 eV for Si on Na (3+), 0.57 eV for Na on Si (+, spin 1), 0.63 eV for the Si vacancy (+, spin 1/2), 0.84 eV for the Si₄ vacancy (+, spin 1/2), 1.75 eV for Si on Na (2+, spin 1/2), 1.23 eV for interstitial Si (+, spin 1/2) and 1.45 eV for Si on Na (+). Where a defect costs more at a greater charge, by these energies it never takes that charge with the Fermi level in the gap. For a lower form of Si on Na (3+) there is only a rough estimate from PBEsol, by which it would pin the Fermi level later. Around the Si₄ vacancy (3+, spin 1/2), its 8 nearest Na (at first 3.36 to 4.00 Å away) move by up to 0.4 Å outwards, counted from where the group's middle was.", "n-type limit: −0.21 eV, counted from the conduction-band bottom into the gap, and so inside the band. Only with the Fermi level there would the Na vacancy (−) cost nothing. By HSE06's edges that is too near the edge to tell whether n-type doping is hindered. This is in the growth that favours n-type doping most, with chemical potentials, counted from the elements at 0 K, of 0.00 eV for Na and −0.14 eV for Si, in equilibrium with elemental Na.", "In that growth, with the Fermi level at the conduction-band bottom, the formation energies, in the order in which the acceptors would pin it, are 0.21 eV for the Na vacancy (−), 0.97 eV for the Si vacancy (2−), 2.17 eV for the Si vacancy (4−), 1.76 eV for Na on Si (3−), 1.35 eV for Na on Si (2−, spin 1/2), 2.51 eV for Si on Na (3−), 1.73 eV for the Si₄ vacancy (2−), 0.90 eV for the Si vacancy (−, spin 1/2), 2.00 eV for interstitial Si (2−), 1.08 eV for Na on Si (−), 2.35 eV for Si on Na (2−, spin 1/2), 1.48 eV for the Si₄ vacancy (−, spin 1/2), 1.49 eV for Si on Na (−) and 1.92 eV for interstitial Si (−, spin 1/2). Where a defect costs more at a greater charge, by these energies it never takes that charge with the Fermi level in the gap. For interstitial Si (4−) there is only a rough estimate from PBEsol, by which it would pin the Fermi level later. Around the Na vacancy (−), its 5 nearest Si (at first 2.86 to 3.22 Å away) move by up to 0.1 Å outwards and 0.2 Å inwards, and its 3 nearest Na (at first 3.22 to 3.41 Å away) move about 0.4 Å inwards.", "The Si vacancy (4+), the Si vacancy (3+), the Si₄ vacancy (6+), the Si₄ vacancy (5+) and Na on Si (5+) are left out, since each doesn't hold that charge here, and takes electrons from the valence band or from distant atoms. The Si vacancy (3−), the Si₄ vacancy (4−), the Si₄ vacancy (3−), Si on Na (5−) and Si on Na (4−) are left out, since each doesn't hold that charge here, and gives electrons to the conduction band or to distant atoms. Whether a defect holds a charge was tested only in PBEsol or r²SCAN, so a state that is left out might be held with the Fermi level between r²SCAN's band edge and HSE06's. A hole or an electron in a wide orbital that is made of a band's own states is taken to move with that band's edge from r²SCAN to HSE06. The formation energies above include that change, which is −0.03 eV for the Si₄ vacancy (2−), −0.03 eV for the Si₄ vacancy (−, spin 1/2) and −0.03 eV for Na on Si (3−)."]}, "run_times": {"this_property": ["Our DFT code, r²SCAN single point (16 atoms, 24 k-points): 5 s on 4 vCPUs (AMD EPYC).", "Our DFT code, HSE06 single point with band energies (16 atoms, 60 k-points, bands at 4 k-points): 2.6 min on 32 vCPUs (Intel Xeon).", "Our DFT code, r²SCAN single point with band energies (16 atoms, 60 k-points, bands at 4 k-points): 8 s on 4 vCPUs (AMD EPYC 9R45).", "Our DFT code, r²SCAN DFPT Γ-point phonons, permittivity and Born charges with their ground state (16 atoms, 48 k-points, further k-points of its own for the field's response): 78 s on 16 vCPUs (AMD EPYC).", "pydefect, finite-size charge corrections, 146 runs: 2 to 3 s each on 4 vCPUs, summing to 5.8 min.", "Its runs, timed or not, include those on the perfect crystal, and any on an element, but not those behind its hull of competing phases."]}}